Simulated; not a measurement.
{"formula": "NaLaCl4", "space_group": "C2/c", "property": "effective masses", "method": {"name": "r²SCAN+rVV10 without spin–orbit coupling or phonons, as the bare bands' conductivity masses, averaged over each edge's carriers at 300 K", "program": "The DFT code and BoltzTraP2 26.3.1"}, "notes": ["A carrier's mass is the harmonic mean over directions.", "The distance to the next band is the least at one k-point, among the states within 0.1 eV of the edge.", "A density-of-states mass gives the effective density of states at 300 K, and can lie under the conductivity mass where a band isn't parabolic.", "Values are capped at 50 mₑ. A heavier mass is only rough, and the interpolation's noise can make it far too light.", "Coordinates of k are in the reciprocal axes of the conventional cell.", "The remaining notes are on the crystal's structure and ground state.", "The gap of a halide in r²SCAN+rVV10 is typically 25 to 35% too narrow, by our tests."], "caution": "Some of these results are doubtful; see the notes after them.", "structure": {"cell": {"a": 8.745, "b": 13.458, "c": 6.764, "beta": 128.67}, "sites": [["Na", "4e", 0, 0.071, 0.25], ["La", "4e", 0, 0.6314, 0.25], ["Cl", "8f", 0.1406, 0.2095, 0.1147], ["Cl", "8f", 0.2203, 0.4634, 0.2469]], "relaxed_in": "r²SCAN+rVV10", "starting_structure": "a calculated one from the Alexandria database"}, "values": {"electron_mass_mₑ": "over 50", "electron_masses_by_direction_mₑ": {"at 11° from the normal to the ab plane": "over 50", "along b": "over 50", "at 11° from a": "over 50"}, "electron_density_of_states_mass_mₑ": 44, "effective_density_of_conduction_states_at_300_K_per_cm3": 7.4e+21, "conduction_bottom_at": "near k = (0.04, 0, −0.43)", "distance_to_the_next_conduction_band_eV": 0.0, "hole_mass_mₑ": 2.5, "hole_masses_by_direction_mₑ": {"along b": 1.2, "at 7° from the normal to the bc plane": 4.0, "at 7° from c": 6.9}, "hole_density_of_states_mass_mₑ": 3.6, "effective_density_of_valence_states_at_300_K_per_cm3": 1.7e+20, "valence_top_at": "Γ", "distance_to_the_next_valence_band_eV": 0.01}, "ground_state": {"method": "r²SCAN+rVV10", "program": "dft", "energy_above_hull_meV_per_atom": 26, "magnetic_order": "none"}, "notes_on_the_results": {"notes": ["Electrons, whose edge lies at a point near k = (0.04, 0, −0.43): 72 mₑ at 11° from the normal to the ab plane, 100 along b and 140 at 11° from a, with a harmonic mean of 97. Their density-of-states mass, with all bands and valleys, is 44.1 mₑ. At the edge's own wavevector, the next band lies 0.02 eV higher. Among the states within 0.1 eV of the edge, that vertical distance falls to zero.", "HSE06 puts the conduction bottom at zone-boundary point k = (0, 1, 0), so the electrons' masses may differ from these."], "on_the_method": {"known_error": "We have no test on bands as narrow as its electrons', whose masses depend strongly on the functional, and whose real carriers often hop as small polarons, while in our tests the holes' masses of nine semiconductors were 13% off HSE06's."}}, "run_times": {"this_property": ["r²SCAN+rVV10 single point with band energies, 5 runs (12 atoms, 36 k-points): from 7 s (bands at 54 k-points) to 24 s (bands at 302 k-points) on 16 vCPUs (Intel Xeon), summing to 68 s.", "r²SCAN+rVV10 single point with band energies, 2 runs (12 atoms, 36 k-points): 8 s (bands at 1 k-point) and 9 s (bands at 14 k-points) on 4 vCPUs.", "BoltzTraP2, band interpolation and Boltzmann transport (12 atoms, 20 bands, 592 irreducible k-points): 29 s on 4 vCPUs (AMD EPYC).", "Together these used 21 vCPU-minutes."]}}